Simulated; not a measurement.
{"formula": "La2Au2As3", "space_group": "C2/m", "property": "Mössbauer parameters", "of": {"nucleus": "197Au"}, "method": {"name": "r²SCAN", "program": "dft", "known_error": "Those of linear gold(I) were 11 to 38% too small, and those of square-planar gold(III) up to 1.9 mm/s off, most of all where the measured one is near zero."}, "notes": ["Spin–orbit coupling is left out, which can move the gradients at and beside Au. In our tests it moved some heavy elements' by next to nothing, and Bi's in Bi₂Se₃ by over half."], "caution": "The crystal's structure or ground state is in some doubt; see the notes after the results.", "values": {"sites": {"Au1": {"isomer_shift_mm_per_s": null, "quadrupole_splitting_mm_per_s": 2.8, "Vzz_1e21_V_per_m2": 26.4, "asymmetry": 0.08, "Vzz_axis": "at 80° to its shortest bond (to As)"}, "Au2": {"isomer_shift_mm_per_s": null, "quadrupole_splitting_mm_per_s": 1.99, "Vzz_1e21_V_per_m2": 18.6, "asymmetry": 0.24, "Vzz_axis": "towards a neighbouring As"}}}, "structure": {"cell": {"a": 16.003, "b": 4.406, "c": 12.035, "beta": 127.11}, "sites": [["La", "4i", 0.0987, 0, 0.4284], ["La", "4i", 0.2408, 0, 0.8437], ["Au", "4i", 0.1153, 0, 0.1701], ["Au", "4i", 0.4379, 0, 0.1875], ["As", "4i", 0.1144, 0, 0.9561], ["As", "4i", 0.3384, 0, 0.6839], ["As", "4i", 0.4141, 0, 0.3848]], "relaxed_in": "r²SCAN", "starting_structure": "a calculated one from the Alexandria database"}, "ground_state": {"method": "r²SCAN", "program": "dft", "energy_above_hull_meV_per_atom": 21, "magnetic_order": "none"}, "notes_on_the_results": {"notes": ["The parameters are for atoms at rest. Velocities are for the γ ray of 77.3 keV. The splitting has the sign of eQVzz, for the ground level's tabulated quadrupole moment Q of +547 mb (Stone, IAEA, INDC(NDS)-0833, 2021). A site's number counts its element's sites in the structure's order.", "At Au1 the isomer shift comes out as +1.55 mm/s.", "At Au2 the isomer shift comes out as +1.53 mm/s.", "By Löwdin's projections in the DFT code, Au1's d orbitals hold 9.64 electrons, and dxy + dx²−y² − (dxz + dyz)/2 − dz² is −0.06, with z along the axis of Vzz; Au2's d orbitals hold 9.62 electrons, and dxy + dx²−y² − (dxz + dyz)/2 − dz² is −0.04, with z along the axis of Vzz. These counts move charge from anions to cations, so they compare only between sites with like neighbours, and to about 0.03 electron. A positive imbalance makes Vzz more positive, but uneven p orbitals, which aren't counted, often outweigh it.", "The isomer shift is against a source in Pt, from the density at the nucleus by a straight line that is fitted to the measured shifts of 12 sites. It misses those by nearly a fifth of their range, so the shift isn't given as a value.", "The remaining notes are on the crystal's structure and ground state.", "The ground state's bands, in r²SCAN, touch or overlap only slightly, and that functional can close a real gap."]}, "run_times": {"this_property": ["r²SCAN single point with electric field gradients (14 atoms, 540 k-points): 72 s on 16 vCPUs (Intel Xeon).", "r²SCAN single point with electric field gradients on a coarser k-mesh as a check (14 atoms, 300 k-points): 1.9 min on 4 vCPUs (Intel Xeon).", "r²SCAN single point (14 atoms, 300 k-points): 28 s on 16 vCPUs (AMD EPYC).", "Together these used 34 vCPU-minutes."]}}